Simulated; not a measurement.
{"formula": "FeSc2SnO6", "space_group": "P1", "property": "orbital make-up of the electronic states", "method": {"name": "r²SCAN+U (U = 2.5 eV on Fe), with Löwdin's projections of the states", "program": "our DFT code", "known_error": "In our tests on eleven compounds of Cr to Ni, VASP's U, which acts on other orbitals than our DFT code's, gave the d states 1 to 9 points more of the valence edge, in one made the lowest empty state another band's, and moved the d states' centre up by up to 0.4 eV and the anion's p down by up to 0.6 in the five where those were compared, while another choice of orbitals often changes a share by 10 to 60% of itself."}, "notes": ["Our DFT code projects the states on free atoms' orbitals, made orthogonal by Löwdin's method, and our own script averages over energy, so counts and shares are approximate.", "A shell's centre is the mean energy of the middle 80% of its filled states, over all its element's atoms, and its marks are the means around their 10% and 90% points. Its count includes its share of the bonds, so a formally empty shell has one too.", "What a shell has below the lowest energy that is counted, as in the 2s bands of N, O and F, is left out, so its count can be short.", "Energies are from the valence-band top, and states are counted down to −12 eV, or −17 for Sn 5s. A shell may have gaps between its marks, so its centre is a mean and needn't be a level. Weight in a distant band can pull a mark far out, and the centre too.", "The U lowers the filled states of the shell that it acts on and raises the empty ones, so these figures depend on its size.", "The shares of the highest filled and the lowest empty state are means over any states that are degenerate with them. Those within 0.3 eV can differ, since a flatter band nearby can outweigh that state.", "The d shell of Sc is wide enough to take in part of the neighbours' states, so its weight in the filled states can be too high.", "These states are calculated without spin–orbit coupling, which would split Sn 5p.", "The remaining notes are on the crystal's structure and ground state.", "In our tests on oxides, the gap in r²SCAN with a U missed measured ones by 0.5 eV on average, and was about as often too wide as too narrow.", "r²SCAN+U can choose the wrong magnetic order, or give one to a crystal that really has none."], "caution": "Some of these results are doubtful; see the notes after them.", "structure": {"cell": {"a": 5.304, "b": 5.328, "c": 5.647, "alpha": 117.23, "beta": 90.97, "gamma": 119.58}, "sites": [["Fe", "1a", 0, 0, 0], ["Sc", "1a", 0.2157, 0.4295, 0.6376], ["Sc", "1a", 0.7182, 0.4359, 0.1409], ["Sn", "1a", 0.5092, 0.0151, 0.5178], ["O", "1a", 0.1214, 0.5377, 0.3304], ["O", "1a", 0.322, 0.2213, 0.817], ["O", "1a", 0.4091, 0.2099, 0.3197], ["O", "1a", 0.6083, 0.9163, 0.8233], ["O", "1a", 0.8006, 0.9155, 0.331], ["O", "1a", 0.9067, 0.5001, 0.8161]], "relaxed_in": "r²SCAN+U (U = 2.5 eV on Fe)", "starting_structure": "a calculated one from the Alexandria database"}, "values": {"filled_shells": {"Fe 3d": {"electrons_per_atom": 6.2, "centre_eV": -3.39, "lower_mark_eV": -5.8, "upper_mark_eV": -0.3}, "Sc 3d": {"electrons_per_atom": 1.2, "centre_eV": -4.29, "lower_mark_eV": -6.3, "upper_mark_eV": -2.6}, "Sn 5s": {"electrons_per_atom": 0.6, "centre_eV": -7.95, "lower_mark_eV": -8.1, "upper_mark_eV": -5.6}, "Sn 5p": {"electrons_per_atom": 0.9, "centre_eV": -5.44, "lower_mark_eV": -6.2, "upper_mark_eV": -3.6}, "O 2p": {"electrons_per_atom": 5.1, "centre_eV": -3.8, "lower_mark_eV": -6.0, "upper_mark_eV": -2.2}}, "shares_within_0.3_eV_of_the_valence_band_top_percent": {"Fe 3d": 87, "O 2p": 9, "Sc 3d": 2, "the rest": 1}, "shares_within_0.3_eV_of_the_conduction_band_bottom_percent": {"Sn 5s": 25, "O 2p": 17, "Sc 3d": 9, "Sn 5p": 1, "Fe 3d": 1, "the rest": 47}, "shares_of_the_highest_filled_state_percent": {"Fe 3d": 89, "O 2p": 9, "Sc 3d": 1, "the rest": 1}, "shares_of_the_lowest_empty_state_percent": {"Sn 5s": 23, "O 2p": 15, "Sc 3d": 6, "Sn 5p": 1, "Fe 3d": 1, "the rest": 54}}, "ground_state": {"method": "r²SCAN+U", "program": "our DFT code", "energy_above_hull_meV_per_atom": 44, "magnetic_order": "antiferromagnetic"}, "notes_on_the_results": {"notes": ["The rest of the states lies in shells that aren't named, such as most elements' outer s, or in no orbital, as between the atoms. At the conduction-band bottom it is so large that the named shells are a poor description. Most metals' empty p shells aren't projected on, so their neighbours' counts and shares take in part of that weight.", "The remaining notes are on the crystal's structure and ground state.", "The lowest calculated mixture of competing phases rests on the fitted energy of Fe, with which that metal's compounds are usually off by 0.1 eV for each of its atoms, and seldom by over 0.3. Alloys and other metal-rich compounds of Fe are left out in r²SCAN+U, and one of them might lower the mixture.", "The electrons with a U may settle in several states, and this is the lowest that a search found in this cell."]}, "run_times": {"this_property": ["Our DFT code, r²SCAN+U single point with density of states (20 atoms, 108 k-points, 864-point k-mesh for the density of states, spin-polarised): 7.5 min on 16 vCPUs (AMD EPYC)."]}}